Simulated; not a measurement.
{"formula": "Sb3AsTe6", "space_group": "P2_1/m", "property": "relaxed structure and formation energy", "method": {"name": "r²SCAN+rVV10", "program": "dft", "known_error": "On layered crystals in our tests, it missed measured formation enthalpies by 0.08 eV per atom and volumes by 1.9% on average. Its competing phases and elements may have used one too. Put on one zero, their energies agreed within 0.13 meV per atom in nine of ten, but about one magnetic run in fifty ended in another state."}, "notes": ["The values with spin–orbit coupling rest on a further run, with no atom moved. All the others leave it out.", "The hull is built from a list of measured and predicted phases of these elements, in the same method. Most of those were relaxed by a learned potential and then loosely by DFT, which in a few left the potential's cell as it was.", "A label such as Sb1 counts that element's sites, in the structure's order.", "The formation energy is relative to rhombohedral Sb, grey As and trigonal Te.", "Our list of phases has no other structure of this formula, so none was compared.", "Without spin–orbit coupling, a narrow gap in r²SCAN+rVV10 of a compound of Sb, Te, Hg or Tl can be too wide as well as too narrow."], "caution": "Some of these results are doubtful; see the notes after them.", "structure": {"cell": {"a": 13.157, "b": 4.196, "c": 13.163, "beta": 112.34}, "sites": [["Sb", "2e", 0.0626, 0.25, 0.3101], ["Sb", "2e", 0.4157, 0.25, 0.8566], ["Sb", "2e", 0.6474, 0.25, 0.5666], ["As", "2e", 0.8007, 0.25, 0.0378], ["Te", "2e", 0.0518, 0.25, 0.9119], ["Te", "2e", 0.249, 0.25, 0.2529], ["Te", "2e", 0.399, 0.25, 0.0683], ["Te", "2e", 0.4418, 0.25, 0.6136], ["Te", "2e", 0.768, 0.25, 0.2225], ["Te", "2e", 0.8678, 0.25, 0.5258]], "relaxed_in": "r²SCAN+rVV10", "before_relaxation": {"source": "a calculated one from the Alexandria database", "space_group": "P2_1/m", "cell": {"a": 12.826, "b": 4.24, "c": 13.696, "beta": 108.93}, "sites": [["Sb", "2e", 0.0585, 0.25, 0.3271], ["Sb", "2e", 0.4302, 0.25, 0.86], ["Sb", "2e", 0.6473, 0.25, 0.5616], ["As", "2e", 0.8137, 0.25, 0.0591], ["Te", "2e", 0.0365, 0.25, 0.8823], ["Te", "2e", 0.2522, 0.25, 0.2683], ["Te", "2e", 0.3805, 0.25, 0.0518], ["Te", "2e", 0.4315, 0.25, 0.6088], ["Te", "2e", 0.7495, 0.25, 0.2251], ["Te", "2e", 0.8709, 0.25, 0.5175]]}}, "values": {"formation_energy_eV_per_atom": -0.056, "energy_above_hull_meV_per_atom": 42, "cohesive_energy_eV_per_atom": 2.7, "band_gap_eV": 0.17, "gap_is_direct": false, "least_direct_gap_eV": 0.26, "density_g_per_cm3": 5.96, "volume_Å3_per_atom": 33.61, "magnetic_order": "none", "formation_energy_with_spin_orbit_eV_per_atom": -0.049, "band_gap_with_spin_orbit_eV": 0.14, "least_direct_gap_with_spin_orbit_eV": 0.21, "dimensions_of_bonding": 2, "is_polar": false, "nearest_neighbours_Å": {"As–Te": 2.63, "Sb–Te": 2.83}, "neighbours": {"Sb1": "6 Te (3 at 2.83 to 2.90 and 3 at 3.44 to 3.60 Å)", "Sb2 and Sb3": "6 Te at 2.88 to 3.34 Å [SbTe₆ octahedron, uneven bonds, angles 86 to 94°]", "As": "5 Te (1 at 2.63, 2 at 2.76 and 2 at 3.24 Å)", "Te1": "2 As at 2.76 Å (99° apart) and 2 Sb at 3.44 Å", "Te2 and Te6": "3 Sb at 2.83 to 3.14 Å", "Te3": "3 Sb (1 at 2.88 and 2 at 3.08 Å) and 2 As at 3.24 Å", "Te4": "4 Sb (1 at 3.00, 2 at 3.05 and 1 at 3.34 Å)", "Te5": "1 As at 2.63 Å and 3 Sb (2 at 3.07 and 1 at 3.60 Å)"}, "shortest_distances_of_other_pairs_Å": {"Sb–As": 3.92}, "lowest_mixture_of_other_formulas": [{"formula": "Sb2Te3", "space_group": "R-3m", "share_of_atoms": 0.75, "formation_energy_eV_per_atom": -0.128, "structure_is_from": "the Materials Project"}, {"formula": "As2Te3", "space_group": "C2/m", "share_of_atoms": 0.25, "formation_energy_eV_per_atom": -0.007, "structure_is_from": "the Materials Project"}], "energy_above_that_mixture_meV_per_atom": 42}, "notes_on_the_results": {"notes": ["DFT reaches this structure both by itself and after a learned potential has taken the relaxation's first steps. No distortion of lower symmetry was looked for, except any that an order of spins or orbitals brings, so the crystal may be unstable against one.", "With a gap as narrow as this crystal's, r²SCAN+rVV10 can put the wrong valley lowest, as it does in Ge.", "The strongest bonds, judged by their lengths, form layers, and the shortest contact between those is Sb–Te at 3.44 Å.", "No moments survive from a start with parallel spins.", "The band gap is indirect, from a point near k = (0.38, 0.07, 0.12) to a point near k = (0.06, 0, −0.32). At their nearest, the two edges' k-points lie 0.23 Å⁻¹ apart. The least direct gap lies at a point near k = (0.06, 0, −0.32). Here k is in the reciprocal axes of the conventional cell.", "Its band edges weren't searched for again with spin–orbit coupling, so its gap with that may be too wide. Spin–orbit coupling changes the gap little, and narrows the direct gaps little on average, so the bands are taken not to be inverted by it."]}, "run_times": {"relaxation_and_ground_state": ["The learned potential PET-MAD, first guess at the structure, which DFT may not use (20 atoms): 13 s on 4 vCPUs (AMD EPYC).", "r²SCAN+rVV10 single point (20 atoms, 18 k-points, spin-polarised): 3 s on one H100 GPU.", "r²SCAN+rVV10 single point, 4 runs (20 atoms, 18 k-points): from 12 s to 30 s (spin-polarised) on 4 vCPUs, summing to 73 s.", "r²SCAN+rVV10 relaxation (20 atoms, 36 k-points, 15 steps): 96 s on 16 vCPUs (AMD EPYC).", "r²SCAN+rVV10 relaxation, 2 runs (20 atoms, 6 steps): 33 s (18 k-points) and 52 s (36 k-points) on 4 vCPUs.", "r²SCAN+rVV10 relaxation, 2 runs (20 atoms): 5 s (56 k-points, 6 steps) and 6 s (18 k-points, 11 steps) on one H100 GPU.", "r²SCAN+rVV10 single point with band energies, 4 runs (20 atoms, 40 k-points): from 11 s (bands at 26 k-points) to 24 s (bands at 53 k-points) on 16 vCPUs (AMD EPYC), summing to 71 s.", "r²SCAN+rVV10+SOC single point with band energies (20 atoms, 18 k-points, bands at 15 k-points): 4 s on one H100 GPU.", "Together these used 56 vCPU-minutes and 18 s of an H100."]}}